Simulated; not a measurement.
{"formula": "LaPd2In3", "space_group": "P6/mmm", "property": "Bader charges", "method": {"name": "r²SCAN, with Bader's analysis of the density", "program": "our DFT code", "known_error": "In our tests on over 100 crystals, our DFT code's and VASP's mean charges of an element differed by 0.01 e in the median, and by about 0.3 e at most, in perchlorates, where our DFT code's match a calculation with all the electrons."}, "notes": ["A Bader charge is not an oxidation state: in a salt it's usually smaller, and in an alloy it also counts how the atoms share the space.", "Our own script averages the atoms' charges, and gives any maximum of the density on a bond between two like atoms of a non-metal or metalloid to those atoms.", "Electrons between the atoms, as in an electride, count as an atom's unless the density has a maximum there."], "values": {"mean_charges_e": {"La": 1.54, "Pd": -0.81, "In": 0.02}, "mean_basin_volumes_Å3": {"La": 24.4, "Pd": 21.4, "In": 21.9}}, "structure": {"cell": {"a": 5.852, "c": 4.48}, "sites": [["La", "1a", 0, 0, 0], ["Pd", "2c", "1/3", "2/3", 0], ["In", "3g", 0.5, 0, 0.5]], "relaxed_in": "r²SCAN", "starting_structure": "a calculated one from the Alexandria database"}, "ground_state": {"method": "r²SCAN", "program": "our DFT code", "energy_above_hull_meV_per_atom": 35, "magnetic_order": "none"}, "run_times": {"this_property": ["Our DFT code, r²SCAN single point with Bader charges (6 atoms, 891 k-points): 18 s on 4 vCPUs (AMD EPYC)."]}}